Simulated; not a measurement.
{"formula": "AgScS2", "space_group": "P-3m1", "property": "relaxed structure and formation energy", "method": {"name": "r²SCAN", "program": "dft", "known_error": "On compounds other than oxides and halides in our tests, it missed measured formation enthalpies by 0.06 eV per atom and volumes by 1.6% on average. Its competing phases and elements may have used one too. Put on one zero, their energies agreed within 0.13 meV per atom in nine of ten, but about one magnetic run in fifty ended in another state."}, "notes": ["A learned potential took the relaxation's first steps, and DFT finished it. No distortion of lower symmetry was looked for, except any that an order of spins or orbitals brings, so the crystal may be unstable against one.", "The hull is built from a list of measured and predicted phases of these elements, in the same method. Most of those were relaxed by a learned potential and then loosely by DFT, which in a few left the potential's cell as it was.", "In our tests the cohesive energies of 22 transition metals missed by 0.4 eV per atom on average, and a compound carries its elements' errors in proportion.", "The formation energy is relative to fcc Ag, hcp Sc (ferromagnetic in r²SCAN, unlike the real metal; the moments lower that metal by about 40 meV per Sc atom) and orthorhombic S₈.", "r²SCAN puts Cu's and Ag's filled d levels too high, so such a compound's gap is typically 0.6 to 1.1 eV too narrow, and can close."], "values": {"formation_energy_eV_per_atom": -1.424, "energy_above_hull_meV_per_atom": 0, "cohesive_energy_eV_per_atom": 4.63, "band_gap_eV": 1.28, "gap_is_direct": false, "least_direct_gap_eV": 1.56, "density_g_per_cm3": 4.68, "volume_Å3_per_atom": 19.26, "magnetic_order": "none", "dimensions_of_bonding": 3, "is_polar": false, "nearest_neighbours_Å": {"Sc–S": 2.59, "Ag–S": 2.78}, "neighbours": {"Ag": "6 S at 2.78 Å and 2 Sc at 3.22 Å [AgS₆ octahedron, angles 84 to 96°]", "Sc": "6 S at 2.59 Å and 2 Ag at 3.22 Å [ScS₆ octahedron]", "S": "3 Sc at 2.59 Å and 3 Ag at 2.78 Å"}, "shortest_distances_of_other_pairs_Å": {"Ag–Ag": 3.72, "Sc–Sc": 3.72}, "lowest_mixture_of_other_formulas": [{"formula": "Sc2S3", "space_group": "Fddd", "share_of_atoms": 0.625, "formation_energy_eV_per_atom": -2.197, "structure_is_from": "the Materials Project"}, {"formula": "Ag2S", "space_group": "Cmcm", "share_of_atoms": 0.375, "formation_energy_eV_per_atom": -0.125, "structure_is_from": "the Materials Project"}], "energy_above_that_mixture_meV_per_atom": -4}, "structure": {"cell": {"a": 3.718, "c": 6.434}, "sites": [["Ag", "1a", 0, 0, 0], ["Sc", "1b", 0, 0, 0.5], ["S", "2d", "1/3", "2/3", 0.2739]], "relaxed_in": "r²SCAN", "before_relaxation": {"source": "a calculated one from the Open Quantum Materials Database", "space_group": "P-3m1", "cell": {"a": 3.729, "c": 6.439}, "sites": [["Ag", "1a", 0, 0, 0], ["Sc", "1b", 0, 0, 0.5], ["S", "2d", "1/3", "2/3", 0.2733]]}}, "notes_on_the_results": {"notes": ["Through its 6 S, Ag shares faces with 2 Sc, edges with 6 Ag, and corners with 12 Sc. Through its 6 S, Sc shares faces with 2 Ag, edges with 6 Sc, and corners with 12 Ag.", "Another structure of this formula, one from Alexandria in space group C2, lies 4 meV per atom below the crystal, which counts as a tie, and its volume is about 3% larger.", "The relaxed crystal is itself among the listed phases, one built by analogy with a form of AgScSe₂.", "No moments survive from a start with parallel spins.", "The band gap is indirect, from A to L. The least direct gap lies at L."]}, "run_times": {"relaxation_and_ground_state": ["The learned potential PET-MAD, first guess at the structure, which DFT may not use (4 atoms): 13 s on 4 vCPUs (AMD EPYC).", "r²SCAN single point, 2 runs (4 atoms): 6 s (144 k-points, spin-polarised) and 7 s (576 k-points) on 4 vCPUs (AMD EPYC).", "r²SCAN relaxation (4 atoms, 144 k-points, 5 steps): 6 s on 4 vCPUs (AMD EPYC).", "r²SCAN single point with band energies, 4 runs (4 atoms, 144 k-points): from 5 s (bands at 51 k-points) to 7 s (bands at 125 k-points) on 4 vCPUs (AMD EPYC), summing to 22 s.", "Together these used 3.6 vCPU-minutes."]}}